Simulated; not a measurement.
{"formula": "Tl2AgBr2Cl2", "space_group": "Pmm2", "property": "Bader charges", "method": {"name": "r²SCAN+rVV10, with Bader's analysis of the density", "program": "our DFT code", "known_error": "In our tests on over 100 crystals, our DFT code's and VASP's mean charges of an element differed by 0.01 e in the median, and by about 0.3 e at most, in perchlorates, where our DFT code's match a calculation with all the electrons."}, "notes": ["A Bader charge is not an oxidation state: in a salt it's usually smaller, and in an alloy it also counts how the atoms share the space.", "Our own script averages the atoms' charges, and gives any maximum of the density on a bond between two like atoms of a non-metal or metalloid to those atoms.", "The values leave out spin–orbit coupling.", "The remaining notes are on the crystal's structure and ground state.", "r²SCAN+rVV10 can choose the wrong magnetic order, or give one to a crystal that really has none."], "caution": "The crystal's structure or ground state is in some doubt; see the notes after the results.", "structure": {"cell": {"a": 4.109, "b": 7.363, "c": 7.381}, "sites": [["Tl", "1a", 0, 0, 0], ["Tl", "1b", 0, 0.5, 0.4622], ["Ag", "1c", 0.5, 0, 0.4854], ["Br", "2h", 0.5, 0.2468, 0.73], ["Cl", "2h", 0.5, 0.2352, 0.2486]], "relaxed_in": "r²SCAN+rVV10", "starting_structure": "a calculated one from the Open Quantum Materials Database"}, "values": {"mean_charges_e": {"Tl": 0.73, "Ag": 0.68, "Br": -0.47, "Cl": -0.59}, "mean_basin_volumes_Å3": {"Tl": 30.1, "Ag": 22.3, "Br": 34.9, "Cl": 29.8}}, "ground_state": {"method": "r²SCAN+rVV10", "program": "our DFT code", "energy_above_hull_meV_per_atom": 78, "magnetic_order": "antiferromagnetic"}, "notes_on_the_results": {"notes": ["The basins leave out 5% of the cell, where the density is under 0.001 electrons per bohr³.", "The remaining notes are on the crystal's structure and ground state.", "In r²SCAN+rVV10, a gap as narrow as this crystal's is often half the real one, or less."]}, "run_times": {"this_property": ["Our DFT code, r²SCAN+rVV10 single point with Bader charges (14 atoms, 96 k-points, spin-polarised): 24 s on 16 vCPUs (AMD EPYC)."]}}